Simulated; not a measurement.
{"formula": "Ca2Mn12As7", "space_group": "P-6", "property": "electric field gradients and quadrupole couplings", "method": {"name": "r²SCAN", "program": "dft", "known_error": "In our tests on 74 crystals, none a known magnet or with a U, 83 quadrupole couplings lay typically 10% from the measured ones, but small ones can be far off, and in four salts with nearly degenerate d orbitals Fe's Mössbauer splittings were mostly 1.6 to 3 times too large."}, "notes": ["The gradients are for atoms at rest. Vzz is the tensor's principal value of largest size. A coupling is the size of eQVzz/h, for the isotope's tabulated quadrupole moment Q (Stone, IAEA, INDC(NDS)-0833, 2021). A site's number counts its element's sites in the structure's order.", "The remaining notes are on the crystal's structure and ground state.", "r²SCAN can give a metal moments that are too large, or that the real one lacks, and can choose the wrong order.", "r²SCAN's large moments on Mn made several metals' volumes over 5% too large in our tests."], "caution": "Some of these results are doubtful; see the notes after them.", "values": {"sites": {"Ca1": {"Vzz_1e21_V_per_m2": -0.62, "asymmetry": 0.92, "isotope": "43Ca", "quadrupole_coupling_size_MHz": 0.609, "highest_NQR_line_MHz": 0.119}, "Ca2": {"Vzz_1e21_V_per_m2": -0.42, "asymmetry": 0.74, "isotope": "43Ca", "quadrupole_coupling_size_MHz": 0.418, "highest_NQR_line_MHz": 0.084}, "Mn1": {"Vzz_1e21_V_per_m2": -3.13, "asymmetry": 0.76, "isotope": "55Mn", "quadrupole_coupling_size_MHz": 24.9, "highest_NQR_line_MHz": 6.86}, "Mn2": {"Vzz_1e21_V_per_m2": -2.28, "asymmetry": 0.35, "isotope": "55Mn", "quadrupole_coupling_size_MHz": 18.2, "highest_NQR_line_MHz": 5.34}, "Mn3": {"Vzz_1e21_V_per_m2": 4.24, "asymmetry": 0.35, "isotope": "55Mn", "quadrupole_coupling_size_MHz": 33.8, "highest_NQR_line_MHz": 9.91}, "Mn4": {"Vzz_1e21_V_per_m2": -3.01, "asymmetry": 0.62, "isotope": "55Mn", "quadrupole_coupling_size_MHz": 24.1, "highest_NQR_line_MHz": 6.78}, "As1": {"Vzz_1e21_V_per_m2": -5.48, "asymmetry": 0.84, "Vzz_axis": "at right angles to c", "isotope": "75As", "quadrupole_coupling_size_MHz": 41.2, "highest_NQR_line_MHz": 22.9}, "As2": {"Vzz_1e21_V_per_m2": 3.76, "asymmetry": 0.28, "Vzz_axis": "at right angles to c", "isotope": "75As", "quadrupole_coupling_size_MHz": 28.3, "highest_NQR_line_MHz": 14.3}, "As3": {"Vzz_1e21_V_per_m2": 3.68, "asymmetry": 0.63, "isotope": "75As", "quadrupole_coupling_size_MHz": 27.7, "highest_NQR_line_MHz": 14.7}}}, "structure": {"cell": {"a": 10.167, "c": 3.927}, "sites": [["Ca", "1a", 0, 0, 0], ["Ca", "1d", "1/3", "2/3", 0.5], ["Mn", "3j", 0.0953, 0.3794, 0], ["Mn", "3j", 0.3867, 0.2171, 0], ["Mn", "3k", 0.051, 0.7612, 0.5], ["Mn", "3k", 0.5406, 0.1143, 0.5], ["As", "1e", "2/3", "1/3", 0], ["As", "3j", 0.0862, 0.6221, 0], ["As", "3k", 0.2476, 0.0425, 0.5]], "relaxed_in": "r²SCAN", "starting_structure": "a guess, made by putting other elements into another crystal's structure, and relaxing or resizing it with learned potentials"}, "ground_state": {"method": "r²SCAN", "program": "dft", "energy_above_hull_meV_per_atom": 72, "magnetic_order": "antiferromagnetic"}, "notes_on_the_results": {"notes": ["By Löwdin's projections, As1's p orbital along the axis of Vzz holds 1.47 electrons, and the two across it 1.44 each on average; As2's p orbital along the axis of Vzz holds 1.42 electrons, and the two across it 1.44 each on average; As3's p orbital along the axis of Vzz holds 1.40 electrons, and the two across it 1.44 each on average. These counts move charge from anions to cations, so they compare only between sites with like neighbours, and to about 0.03 electron. In our tests an imbalance of under 0.2 electron followed the gradient poorly.", "At Ca1, Ca2, Mn1, Mn2, Mn3 and Mn4, a coarser mesh of k-points may change the gradient by up to a quarter, or by 0.04 × 10²¹ V/m² where it is small.", "The gradients are those of the magnetic state, whose order, uneven filling of the orbitals or slight distortion can give a site a gradient or an asymmetry that the structure's symmetry forbids. Where it makes a site's atoms differ, the largest is given. Vzz runs from −1.43 to +3.76 at As2, from −3.29 to +3.68 at As3, from −3.13 to −0.76 at Mn1, from −2.28 to +0.91 at Mn2, from +1.64 to +4.24 at Mn3 and from −3.01 to +2.69 at Mn4. An NQR line leaves out the hyperfine field of that order, which would split it.", "Where the asymmetry is near 1, Vzz's sign and axis say little.", "The remaining notes are on the crystal's structure and ground state.", "A non-collinear magnetic order, of which none was calculated, is likely to be lower.", "In its magnetic order, a distortion shifts atoms by up to 0.05 Å, which is averaged out in the structure that is given."]}, "run_times": {"this_property": ["r²SCAN single point with electric field gradients, 2 runs (42 atoms, spin-polarised): 8.9 min (84 k-points) and 20 min (160 k-points) on 16 vCPUs (Intel Xeon).", "r²SCAN single point (42 atoms, 234 k-points, spin-polarised): 2.1 h on 16 vCPUs (Intel Xeon).", "Together these used 42 vCPU-hours."]}}